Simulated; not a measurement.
{"formula": "Tl2FeTiO6", "space_group": "R3", "property": "band gap", "method": {"name": "HSE06, without phonons or spin–orbit coupling", "program": "dft", "known_error": "In our tests on 44 magnetic insulators of 3d metals, HSE06 missed the measured gap, mostly an edge of absorption, by 0.7 eV on average, and was usually too wide."}, "notes": ["Whether the gap is direct is judged in the zone of the magnetic cell, which is twice as large as the crystal's primitive cell and folds its bands.", "Spin–orbit coupling, which is left out, may narrow or close this gap.", "In our tests on 202 insulators with thallium, it took 0.15 eV off the gap in the median, and up to 1.0.", "HSE06 can hold up moments and open a false gap in a compound that is really a metal, as many with one d electron or a mixed valence are.", "HSE06 with spin–orbit coupling isn't set up here for magnets.", "The remaining notes are on the crystal's structure and ground state.", "r²SCAN+U can choose the wrong magnetic order, or give one to a crystal that really has none."], "caution": "The crystal's structure or ground state is in some doubt; see the notes after the results.", "structure": {"cell": {"a": 5.471, "c": 13.814}, "sites": [["Tl", "3a", 0, 0, 0], ["Tl", "3a", 0, 0, 0.4952], ["Fe", "3a", 0, 0, 0.2341], ["Ti", "3a", 0, 0, 0.7372], ["O", "9b", 0.0669, 0.7234, 0.3079], ["O", "9b", 0.0979, 0.3358, 0.8057]], "relaxed_in": "r²SCAN+U (U = 2.5 eV on Fe and 1.4 eV on Ti)", "starting_structure": "a calculated one from the Alexandria database"}, "values": {"band_gap_eV": 0.24, "gap_type": "indirect", "least_direct_gap_eV": 0.93, "band_gap_with_spin_orbit_eV": null, "sizes_of_the_largest_moments_within_atomic_spheres_μB": {"Fe": 4.03, "Tl": 0.18}}, "ground_state": {"method": "r²SCAN+U", "program": "dft", "energy_above_hull_meV_per_atom": 128, "band_gap_eV": 0.0, "band_gap_with_spin_orbit_eV": 0.0, "magnetic_order": "antiferromagnetic"}, "notes_on_the_results": {"notes": ["The remaining notes are on the crystal's structure and ground state.", "The crystal comes out as a metal with its U, which suits insulators: a U favours moments, and an order of charges or orbitals that would open a gap can be missed."]}, "run_times": {"this_property": ["HSE06 single point with band energies, 4 runs (20 atoms, 64 k-points, spin-polarised): from 2.4 min (bands at 15 k-points) to 3.5 min (bands at 19 k-points) on 16 vCPUs (Intel Xeon), summing to 12 min.", "PBEsol+U single point, 2 runs (20 atoms, 16 k-points, spin-polarised): 8 to 10 s each on 4 vCPUs (Intel Xeon).", "PBEsol+U search for the lowest filling of the orbitals (20 atoms, 16 k-points, spin-polarised, light settings): 11 s on 4 vCPUs (Intel Xeon).", "Together these used 3.1 vCPU-hours."]}}